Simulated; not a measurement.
{"formula": "Ag2BO2F", "space_group": "Cmcm", "property": "electronic permittivity and Born charges", "method": {"name": "HSE06 perturbation theory, with the ions held, on the structure from r²SCAN", "program": "dft", "known_error": "In our tests of HSE06 on 19 crystals without moments, the electronic permittivity was typically 2% from the measured one, and at worst 35% too low."}, "notes": ["The indices and the reflectance, at normal incidence, hold well below the gap and above the vibrations, and the polarisability is by Clausius and Mossotti's relation. A single permittivity is a mean over directions, and the single index and the reflectance follow from the mean electronic permittivity. The principal indices are listed lowest first, and the birefringence is their spread.", "Tensors have x along a and y in the plane of a and b, and a Born tensor is that of the atom at its site's listed position, with a row for each direction of the field.", "The structure's stability wasn't tested in HSE06.", "The remaining notes are on the crystal's structure and ground state.", "r²SCAN puts Cu's and Ag's filled d levels too high, so such a compound's gap is typically 0.8 to 1.5 eV too narrow, and can close."], "values": {"electronic_permittivity": 3.13, "refractive_index": 1.77, "principal_refractive_indices": [1.736, 1.783, 1.786], "birefringence": 0.049, "reflectance_below_the_gap": 0.077, "electronic_polarisability_Å3_per_formula_unit": 8.89, "electronic_permittivity_tensor": [[3.01, 0, 0], [0, 3.18, 0], [0, 0, 3.19]], "born_charges_e": [{"site": "Ag", "mean": 1.1, "tensor": [[1.13, 0.35, 0], [0.47, 1.26, 0], [0, 0, 0.92]]}, {"site": "B", "mean": 2.27, "tensor": [[4.08, 0, 0], [0, 2.09, 0], [0, 0, 0.64]]}, {"site": "O", "mean": -1.72, "tensor": [[-2.66, -0.48, 0], [-0.43, -1.5, 0], [0, 0, -1.02]]}, {"site": "F", "mean": -1.03, "tensor": [[-1.02, 0, 0], [0, -1.61, 0], [0, 0, -0.45]]}]}, "structure": {"cell": {"a": 10.316, "b": 6.307, "c": 5.518}, "sites": [["Ag", "8g", 0.2232, 0.072, 0.25], ["B", "4c", 0, 0.6919, 0.25], ["O", "8g", 0.1169, 0.7857, 0.25], ["F", "4c", 0, 0.4723, 0.25]], "relaxed_in": "r²SCAN", "starting_structure": "a calculated one from the Alexandria database"}, "ground_state": {"method": "r²SCAN", "program": "dft", "energy_above_hull_meV_per_atom": 89, "magnetic_order": "none"}, "run_times": {"this_property": ["HSE06 single point (12 atoms, 36 k-points): 28 s on 16 vCPUs (AMD EPYC).", "HSE06 DFPT permittivity and Born charges with their ground state (12 atoms, 36 k-points): 3.0 min on 16 vCPUs (AMD EPYC).", "Together these used 55 vCPU-minutes."]}}